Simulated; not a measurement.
{"formula": "Cs2Hg6S7", "space_group": "P4_2nm", "property": "an insulator's gap by GW with its levels iterated, and r²SCAN's screening held", "method": {"name": "evGW₀, starting from the crystal as relaxed in r²SCAN+rVV10", "program": "VASP 6.6.1; our DFT code", "as_run": ["evGW₀, by VASP on top of our DFT code's G₀W₀, on the structure that r²SCAN+rVV10 relaxed in our DFT code, without spin–orbit coupling or phonons. The levels in G are iterated, while the orbitals and the screening stay r²SCAN's."], "by_quantity": ["band gap, least direct gap: evGW₀"], "in_general": "The quasiparticle levels are put back into the Green's function until they reproduce themselves, while the orbitals and the screening stay r²SCAN's. That suits s and p semiconductors, and fails where r²SCAN's bands are poor. Spin–orbit coupling and phonons are left out. On nine simple solids it missed measured gaps, with phonons' effect removed, by 0.1 eV on average and 0.4 at worst. Our DFT code calculates the first step and VASP the further cycles. Our own scripts extrapolate the first step in plane waves and k-points, add the cycles' change, and interpolate onto denser bands."}, "notes": ["evGW₀, by VASP on top of our DFT code's G₀W₀, on the structure that r²SCAN+rVV10 relaxed in our DFT code, without spin–orbit coupling or phonons. The levels in G are iterated, while the orbitals and the screening stay r²SCAN's."], "structure": {"cell": {"a": 14.006, "c": 4.173}, "sites": [["Cs", "4c", 0.1694, 0.1694, 0], ["Hg", "4c", 0.4014, 0.4014, 0.1083], ["Hg", "8d", 0.0749, 0.652, 0.0085], ["S", "2a", 0, 0, 0.284], ["S", "4c", 0.3163, 0.3163, 0.5061], ["S", "8d", 0.0205, 0.3062, 0.5077]], "relaxed_in": "r²SCAN+rVV10", "starting_structure": "a measured one from the Crystallography Open Database"}, "values": {"band_gap_by_evGW₀_in_eV": 1.83, "least_direct_gap_by_evGW₀_in_eV": 1.83}, "notes_on_the_results": {"notes": ["Band gap by evGW₀: 1.83 eV, direct, at Γ.", "Between the two edge states r²SCAN gives a gap of 1.00 eV, one step of GW from it gives 1.73 and evGW₀ gives 1.83.", "One step keeps only the share Z of the correction, 0.75 at the top and 0.78 at the bottom, and iterating the levels restores part of the rest.", "Convergence: the first step is our DFT code's, extrapolated in its k-mesh and basis, with a remainder that is fitted to higher cutoffs in small cells. What the cycles add to it is VASP's, on 3 k-points with the screening cut off at 100 eV. The numerical error is about ±0.10 eV, its largest part from the first step's extrapolations.", "Spin–orbit coupling changes r²SCAN's gap by under 0.02 eV, which isn't included."], "on_the_method": {"caveats": ["The numerical error is about ±0.10 eV, its largest part from the first step's extrapolations."], "uncertainty_of_the_calculation": {"band gap": "0.1 eV"}}}, "run_times": {"this_calculation": ["Our DFT code, G₀W₀@r²SCAN quasiparticle energies with their ground state, 3 runs (30 atoms): from 1.8 min (2 k-points, 2,039 bands, 100 eV screening cutoff) to 2.5 min (2 k-points, 2,180 bands, 105 eV screening cutoff) on 16 vCPUs, summing to 6.5 min.", "Our DFT code, G₀W₀@r²SCAN quasiparticle energies with their ground state, 3 runs (30 atoms): from 3.8 min (10 k-points, 2,039 bands, 100 eV screening cutoff) to 12 min (2 k-points, 7,973 bands, 260 eV screening cutoff) on 60 vCPUs (AMD EPYC), summing to 20 min.", "Our DFT code, r²SCAN+rVV10 single point with band energies, 2 runs (30 atoms, 32 k-points): 26 s (bands at 4 k-points) and 28 s (bands at 1 k-point) on 16 vCPUs.", "Our DFT code, r²SCAN single point (30 atoms, 12 k-points): 19 s on 4 vCPUs (AMD EPYC).", "Our DFT code, r²SCAN single point (30 atoms, 81 k-points): 19 s on 16 vCPUs (AMD EPYC).", "Our DFT code, r²SCAN single point with band energies (30 atoms, 32 k-points, bands at 45 k-points): 59 s on 16 vCPUs (AMD EPYC).", "Our DFT code, r²SCAN single point with band energies, 2 runs (30 atoms, 32 k-points): 23 s (bands at 1 k-point) and 28 s (bands at 3 k-points) on 4 vCPUs (AMD EPYC).", "Our DFT code, r²SCAN+SOC single point with band energies (30 atoms, 20 k-points, with a search for the band edges over many further k-points): 2.3 min on 16 vCPUs (AMD EPYC)."]}}